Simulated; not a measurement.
{"formula": "RbYHg2F8", "space_group": "C2/m", "property": "band gap", "method": {"name": "HSE06, without phonons or spin–orbit coupling, but for the values that name the coupling", "program": "dft"}, "notes": ["The change that spin–orbit coupling makes to the gap is from HSE06 made self-consistent with it.", "Coordinates of k are in the reciprocal axes of the conventional cell."], "structure": {"cell": {"a": 12.107, "b": 3.855, "c": 8.349, "beta": 98.45}, "sites": [["Rb", "2a", 0, 0, 0], ["Y", "2c", 0, 0, 0.5], ["Hg", "4i", 0.2693, 0, 0.2034], ["F", "4i", 0.1133, 0, 0.3122], ["F", "4i", 0.1176, 0, 0.7472], ["F", "4i", 0.3279, 0, 0.9533], ["F", "4i", 0.3972, 0, 0.4538]], "relaxed_in": "r²SCAN", "starting_structure": "a calculated one from the Alexandria database"}, "values": {"band_gap_eV": 4.45, "gap_type": "indirect", "valence_top_at": "zone-boundary point k = (0, 0, 0.5)", "conduction_bottom_at": "Γ", "least_direct_gap_eV": 4.52, "least_direct_gap_at": "Γ", "band_gap_with_spin_orbit_eV": 4.32, "least_direct_gap_with_spin_orbit_eV": 4.4}, "ground_state": {"method": "r²SCAN", "program": "dft", "energy_above_hull_meV_per_atom": 64, "band_gap_eV": 3.08, "band_gap_with_spin_orbit_eV": 2.94, "magnetic_order": "none"}, "notes_on_the_results": {"notes": ["The remaining notes are on the crystal's structure and ground state.", "The crystal's relaxation began in space group P-1 with 12 atoms in the primitive cell, and ended within 0.03 Å of the higher symmetry of space group C2/m."], "on_the_method": {"known_error": "In our tests on ten ionic halides to which it gave 4 to 6 eV, HSE06 was 1.1 to 2.6 eV narrower than the measured band gap."}}, "run_times": {"this_property": ["HSE06 single point with band energies, 2 runs (12 atoms): 11 s (24 k-points, bands at 1 k-point) and 33 s (30 k-points, bands at 6 k-points) on 16 vCPUs (Intel Xeon).", "HSE06+SOC single point with band energies (12 atoms, 24 k-points, bands at 1 k-point): 87 s on 16 vCPUs (Intel Xeon).", "Together these used 35 vCPU-minutes."]}}